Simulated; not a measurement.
{"formula": "ScAu2Zn2", "space_group": "I4/mmm", "property": "Mössbauer parameters", "of": {"nucleus": "197Au"}, "method": {"name": "r²SCAN", "program": "dft", "known_error": "Those of linear gold(I) were 11 to 38% too small, and those of square-planar gold(III) up to 1.9 mm/s off, most of all where the measured one is near zero."}, "notes": ["Spin–orbit coupling is left out, which can move the gradients at and beside Au. In our tests it moved some heavy elements' by next to nothing, and Bi's in Bi₂Se₃ by over half.", "The line was fitted to shifts from −1.47 to +2.45 mm/s, so one outside that range may be further off."], "structure": {"cell": {"a": 3.688, "c": 13.05}, "sites": [["Sc", "2a", 0, 0, 0], ["Au", "4e", 0, 0, 0.3959], ["Zn", "4d", 0, 0.5, 0.25]], "relaxed_in": "r²SCAN", "starting_structure": "a calculated one from the Open Quantum Materials Database"}, "values": {"sites": {"Au": {"isomer_shift_mm_per_s": null, "quadrupole_splitting_mm_per_s": -3.02, "Vzz_1e21_V_per_m2": -28.5, "asymmetry": 0, "Vzz_axis": "along c (towards a neighbouring Au)"}}}, "ground_state": {"method": "r²SCAN", "program": "dft", "energy_above_hull_meV_per_atom": 52, "magnetic_order": "none"}, "notes_on_the_results": {"notes": ["The parameters are for atoms at rest. Velocities are for the γ ray of 77.3 keV. The splitting has the sign of eQVzz, for the ground level's tabulated quadrupole moment Q of +547 mb (Stone, IAEA, INDC(NDS)-0833, 2021).", "At Au the isomer shift comes out as +4.68 mm/s.", "By Löwdin's projections in the DFT code, Au's d orbitals hold 9.68 electrons, and dxy + dx²−y² − (dxz + dyz)/2 − dz² is +0.03, with z along the axis of Vzz. These counts move charge from anions to cations, so they compare only between sites with like neighbours, and to about 0.03 electron. A positive imbalance makes Vzz more positive, but uneven p orbitals, which aren't counted, often outweigh it.", "The isomer shift is against a source in Pt, from the density at the nucleus by a straight line that is fitted to the measured shifts of 12 sites. It misses those by nearly a fifth of their range, so the shift isn't given as a value."]}, "run_times": {"this_property": ["r²SCAN single point with electric field gradients (5 atoms, 4,608 k-points): 65 s on 4 vCPUs (Intel Xeon).", "r²SCAN single point with electric field gradients on a coarser k-mesh as a check (5 atoms, 2,304 k-points): 13 s on 4 vCPUs (Intel Xeon).", "r²SCAN single point (5 atoms, 1,125 k-points): 18 s on 4 vCPUs (Intel Xeon).", "Together these used 6.4 vCPU-minutes."]}}